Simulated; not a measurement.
{"formula": "PbSO4", "space_group": "Pnma", "property": "a structure, formation energy and energy above competing phases from up to four learned potentials", "method": {"name": "a look by learned potentials, starting from the crystal as relaxed in r²SCAN", "program": "UPET 0.3.1; MACE 0.3.16; ASE 3.30", "run_in": "the learned potential PET-MAD", "as_run": ["Learned potentials relaxed the crystal again, with its symmetry kept, so the structure and all values here come from their relaxations and not from DFT's. They give no moments and no gap. This is PET-MAD's structure."], "in_general": "Up to four learned potentials, and not DFT, relax the crystal, its elements and its likeliest competing phases: PET-MAD 1.6 and PET-OMATPES, which learned r²SCAN, and PET-OMat and MACE-MPA-0, which learned PBE. The first that suits it gives the values. None has dispersion or tells magnetic orders apart. For nine in ten dense, nonmagnetic crystals, volume was within 1% of r²SCAN's, and energy above competing phases within 25 meV per atom. ASE relaxes each structure, and our own scripts compare their energies. A gas is taken as a solid, with a fixed correction to r²SCAN's gas in the potentials that learned that functional."}, "notes": ["potential | learned from | space group | volume (Å³ per atom) | formation energy (eV per atom) | height above the lowest mixture (meV per atom) | height above the formula's lowest other listed structure (meV per atom)", "Fixed settings of the potentials' relaxations of a crystal and its competing phases, unless a run says otherwise: BFGS moves the atoms and the cell together, in steps of up to 0.15 Å, until the forces are under 0.003 eV/Å or ten energies in a row lie within 0.04 meV per atom. It stops after 300 steps, or fewer in a cell of over 20 atoms, and has then settled only if its energy moved by under 2 meV per atom in the last fifth of those steps."], "structure": {"cell": {"a": 8.455, "b": 5.417, "c": 6.983}, "sites": [["Pb", "4c", 0.1914, 0.25, 0.1696], ["S", "4c", 0.065, 0.25, 0.6822], ["O", "4c", 0.1958, 0.25, 0.5408], ["O", "4c", 0.4087, 0.25, 0.9082], ["O", "8d", 0.0815, 0.0264, 0.8059]], "relaxed_in": "r²SCAN", "starting_structure": "a measured one from the Crystallography Open Database"}, "values": {"volume_in_a_learned_potential_at_its_own_relaxed_structure_in_Å³_per_atom": 13.32, "formation_energy_in_a_learned_potential_at_its_own_relaxed_structures_in_eV_per_atom": -1.589, "energy_above_competing_phases_in_a_learned_potential_at_its_own_relaxed_structures_in_meV_per_atom": -110}, "notes_on_the_results": {"notes": ["Learned potentials relaxed the crystal again, with its symmetry kept, so the structure and all values here come from their relaxations and not from DFT's. They give no moments and no gap. This is PET-MAD's structure.", "Relaxed PbSO₄: space group Pnma, 24 atoms in the primitive cell, 13.32 Å³ per atom, 6.30 g/cm³", "{\"group\": \"Pnma\", \"cell\": {\"a\": 8.484, \"b\": 5.405, \"c\": 6.972}, \"sites\": [[\"Pb\", \"4c\", 0.1903, 0.25, 0.1716], [\"S\", \"4c\", 0.0647, 0.25, 0.6835], [\"O\", \"4c\", 0.1964, 0.25, 0.5434], [\"O\", \"4c\", 0.4097, 0.25, 0.909], [\"O\", \"8d\", 0.0804, 0.0259, 0.8077]]}", "Neighbours: Pb has 10 O at 2.59 to 3.00 Å [2 more O at 3.28 Å]. S has 4 O (1 at 1.46, 1 at 1.48 and 2 at 1.49 Å). O1 has 1 S at 1.48 Å and 3 Pb (1 at 2.59 and 2 at 3.00 Å). O2 has 1 S at 1.46 Å and 1 Pb at 2.61 Å (S–O–Pb 162°). O3 has 1 S at 1.49 Å and 3 Pb (1 at 2.63, 1 at 2.74 and 1 at 2.96 Å).", "PET-MAD | r²SCAN | Pnma | 13.32 | −1.589 | −110 | −12", "PET-OMATPES | r²SCAN | Pnma | 13.19 | −1.580 | −114 | −16", "PET-OMat | PBE | Pnma | 13.94 | −1.450 | −91 | 10", "MACE-MPA-0 | PBE | Pnma | 14.23 | −1.389 | −85 | 9", "Each potential's energies are on its own scale. It relaxed the elements too, and the listed phases that were likeliest to compete: 2 compounds of other formulas and one other structure of this formula. In PET-MAD the energy above these competing phases is −110 meV per atom, which is the height above the mixture.", "In each potential, the lowest mixture is 56% PbS₂O₇ (from our own calculations, space group P-1) and 44% Pb₂O(SO₄) (from the Materials Project, space group C2/m), by atoms. In each potential, the formula's lowest other listed structure is PbSO₄ (structure by analogy, space group Pnma, relaxed from P-1).", "Relaxing the crystal took 16 steps in PET-MAD, 12 steps in PET-OMATPES (from PET-MAD's result), 24 steps in PET-OMat and 31 steps in MACE-MPA-0."]}, "run_times": {"this_calculation": ["The learned potentials MACE-MPA-0, PET-MAD, PET-OMat and PET-OMATPES, relaxation in each, 10 runs: from 22 s (1 atom) to 1.9 min (32 atoms) on 4 vCPUs, summing to 8.8 min."]}}